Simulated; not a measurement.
{"material": "amorphous B₇₂Si₂₀C₈ at 2.234 g/cm³", "family": "covalent amorphous films", "design": {"base": "B", "second": "C", "second_percent": 8, "third": "Si", "third_percent": 20, "fourth": null, "fourth_percent": 0, "packing": 91}, "nominal_atomic_percent": {"B": 72.0, "C": 8.0, "Si": 20.0}, "method": "One cell of this glass, which learned potentials quenched from the melt and DFT then relaxed. One cell's values scatter about the glass's. Springs hindered gas molecules from forming while it was hot, and where there is Si they also hinder any O from bonding to C or H. The density is an input. So fast a quench leaves far more dangling bonds than a real film has, and the composition may really crystallise or unmix. VASP then calculated the cells in r²SCAN+rVV10 at one k-point, without spin. A cell counts as relaxed if no force is over 0.15 eV/Å. A learned potential proposes how the ions follow a strain or a field, and directions in which it slides are pinned. That can leave one cell's modulus a fifth too high. The moduli are Voigt's averages, an upper bound. Neighbours are counted within 0.4 Å of the sum of their covalent radii but not across four-membered rings, and their means are over the atoms other than hydrogen. The mean bond length averages each kind of bond's median, and leaves out bonds to hydrogen. The formation energy is from the elements' crystals and molecules, whose runs had their own cutoff and k-meshes, with no correction. The electrons' responses are plain r²SCAN's. The spectrum is of independent electrons on a finer mesh, with the empty bands raised by HSE06's shift. The index is at 633 nm, from ε∞ in a finite field, with that spectrum's dispersion. A defect's absorption can pull a cell's index below √ε∞.", "check_against_measurements": {"summary": "Against measurements on deposited films, at their measured densities, this method's mean error, and its root-mean-square error in a change, were: Young's modulus 15% high and 31% (9 cases, and 4 with no value); index 31% high and 76% (10 cases, and 7 with no value); dielectric constant κ 4% low and 23% (13 cases, and 1 with no value). Over amorphous materials of all sorts, they were 1% high and 2% for 50 bond lengths, and 1% high and 13% for 53 coordination numbers. The index did no better than predicting no change. No formation energy or thermal conductivity was compared.", "properties": {"Young's modulus": {"bar": "missed, with an error in a change of 31%, against a bar of 22% and 143% for predicting no change", "least_change_taken_as_resolved": "37%"}, "dielectric constant κ": {"bar": "missed, with an error in a change of 23%, against a bar of 15% and 40% for predicting no change", "least_change_taken_as_resolved": "27%"}, "mean bond length": {"bar": "missed, with an error in a change of 2.7% among films, against a bar of 2% and 22% for predicting no change", "least_change_taken_as_resolved": "4%"}, "mean coordination number": {"bar": "missed, with an error in a change of 13% (15% among films), against a bar of 10% and 69% for predicting no change", "least_change_taken_as_resolved": "17%"}}, "failed": {"refractive index": "an error in a change of 76%, against a bar of 3.5% and 18% for predicting no change"}}, "atoms_in_the_cell": {"B": 72, "C": 8, "Si": 20}, "density_g_per_cm3": 2.234, "youngs_modulus_gpa": 209.224, "mean_coordination": 5.14, "mean_bond_length_angstrom": 1.868, "formation_energy_ev_per_atom": 0.334, "pressure_gpa": -6.311, "bulk_modulus_gpa": 120.662, "shear_modulus_gpa": 86.384, "hse06_gap_between_levels_at_gamma_ev": 0.217, "failures": ["It gave no response to a field. Its gap in r²SCAN is under 0.25 eV, which is too narrow for a finite field."], "structure_from_the_learned_potential": {"cubic_cell_side_angstrom": 10.22, "positions_angstrom": {"B": [[8.53, 7.81, 9.666], [5.691, 8.116, 5.602], [1.026, 1.401, 5.025], [0.72, 0.357, 1.836], [7.509, 5.359, 0.711], [4.949, 8.249, 2.965], [5.089, 9.741, 5.645], [4.801, 6.602, 9.232], [6.07, 9.315, 4.132], [4.622, 1.07, 6.216], [8.348, 3.783, 0.537], [3.897, 8.451, 5.356], [9.448, 4.274, 9.054], [9.735, 0.339, 9.794], [0.041, 7.812, 0.851], [7.407, 2.448, 1.681], [3.092, 1.686, 5.817], [0.072, 0.409, 6.175], [3.996, 7.964, 0.008], [2.455, 8.639, 9.594], [7.544, 5.486, 2.867], [1.352, 5.705, 4.777], [6.007, 5.042, 1.75], [1.087, 1.212, 3.217], [1.884, 6.031, 6.456], [9.431, 7.413, 5.416], [0.86, 5.087, 7.564], [1.728, 4.032, 4.364], [9.244, 3.138, 1.936], [4.696, 7.134, 4.394], [9.985, 4.033, 6.5], [9.012, 9.052, 0.474], [7.46, 8.508, 3.089], [6.624, 2.661, 3.424], [3.813, 7.942, 8.567], [2.544, 4.556, 7.164], [4.886, 8.529, 1.317], [8.597, 2.929, 9.141], [0.023, 4.477, 4.673], [5.499, 8.308, 9.07], [9.023, 4.979, 1.767], [5.728, 3.28, 2.069], [8.318, 1.218, 9.165], [8.361, 2.546, 3.374], [6.3, 7.603, 4.036], [10.209, 6.229, 1.564], [4.202, 9.576, 3.838], [9.057, 4.223, 3.397], [9.093, 9.18, 3.385], [10.094, 8.769, 9.312], [9.988, 9.2, 1.927], [2.564, 1.208, 4.135], [5.45, 9.562, 0.088], [5.601, 4.803, 6.623], [10.141, 7.687, 2.818], [9.097, 8.204, 7.999], [6.567, 3.794, 0.602], [8.672, 3.607, 7.591], [7.607, 2.267, 7.934], [8.783, 6.811, 6.868], [6.028, 4.384, 3.412], [0.061, 5.723, 6.048], [7.547, 3.932, 4.204], [3.403, 8.051, 3.736], [2.821, 4.923, 5.408], [0.472, 2.198, 1.577], [8.17, 9.437, 1.879], [0.76, 3.053, 5.447], [2.453, 3.279, 5.87], [0.801, 6.358, 10.12], [1.246, 3.361, 7.144], [8.889, 6.279, 8.568]], "C": [[7.629, 6.49, 9.649], [0.08, 5.503, 8.958], [1.14, 7.913, 9.89], [6.368, 6.993, 8.865], [0.661, 1.057, 0.46], [7.591, 6.946, 3.49], [3.892, 0.888, 3.422], [8.899, 7.598, 3.94]], "Si": [[1.547, 1.409, 7.385], [5.725, 2.468, 7.145], [5.526, 1.161, 4.317], [7.289, 0.555, 0.638], [7.386, 4.157, 6.195], [1.709, 7.001, 3.309], [4.731, 5.177, 4.819], [5.32, 3.08, 9.385], [2.021, 3.346, 2.419], [2.658, 7.878, 6.882], [2.147, 0.469, 9.552], [4.339, 1.072, 10.154], [6.655, 6.802, 6.971], [2.116, 5.503, 1.374], [0.456, 8.663, 6.413], [4.006, 2.135, 1.985], [4.398, 6.112, 0.975], [9.414, 0.843, 4.202], [9.052, 0.032, 7.684], [4.299, 4.854, 8.157]]}}, "structure_relaxed_by_dft": {"cubic_cell_side_angstrom": 10.22, "positions_angstrom": {"B": [[8.447, 7.869, 9.575], [5.715, 8.061, 5.586], [0.934, 1.428, 4.96], [0.724, 0.388, 1.823], [7.49, 5.379, 0.664], [4.941, 8.166, 2.968], [5.113, 9.706, 5.609], [4.806, 6.631, 9.219], [6.173, 9.322, 4.209], [4.647, 1.037, 6.175], [8.356, 3.804, 0.53], [3.892, 8.441, 5.37], [9.374, 4.276, 9.134], [9.741, 0.359, 9.775], [0.153, 7.826, 0.898], [7.407, 2.44, 1.663], [3.083, 1.629, 5.9], [0.084, 0.417, 6.151], [4.094, 8.086, 10.151], [2.467, 8.661, 9.565], [7.534, 5.466, 2.857], [1.398, 5.7, 4.768], [6.011, 5.048, 1.746], [1.037, 1.224, 3.23], [1.898, 6.023, 6.463], [9.418, 7.365, 5.419], [0.819, 5.109, 7.559], [1.735, 4.022, 4.371], [9.231, 3.125, 1.916], [4.685, 7.093, 4.419], [9.95, 4.109, 6.444], [8.948, 8.99, 0.49], [7.523, 8.61, 3.242], [6.612, 2.653, 3.392], [3.854, 8.014, 8.487], [2.515, 4.548, 7.183], [4.784, 8.448, 1.37], [8.566, 2.889, 9.164], [0.032, 4.512, 4.65], [5.452, 8.357, 8.941], [9.009, 4.991, 1.766], [5.727, 3.271, 2.037], [8.312, 1.212, 9.214], [8.35, 2.539, 3.337], [6.271, 7.62, 3.963], [10.175, 6.228, 1.531], [4.167, 9.562, 3.847], [9.048, 4.236, 3.403], [9.165, 9.185, 3.409], [10.073, 8.752, 9.417], [9.99, 9.202, 1.918], [2.578, 1.189, 4.183], [5.426, 9.568, 0.14], [5.66, 4.774, 6.696], [10.187, 7.698, 2.824], [9.174, 8.267, 7.987], [6.571, 3.794, 0.576], [8.819, 3.461, 7.643], [7.697, 2.193, 7.854], [8.774, 6.856, 6.881], [6.032, 4.376, 3.41], [0.086, 5.779, 6.014], [7.546, 3.873, 4.199], [3.408, 8.041, 3.759], [2.847, 4.872, 5.434], [0.466, 2.25, 1.535], [8.215, 9.412, 1.904], [0.722, 3.063, 5.423], [2.401, 3.233, 5.917], [0.752, 6.369, 10.121], [1.145, 3.378, 7.153], [8.861, 6.322, 8.542]], "C": [[7.612, 6.496, 9.61], [0.041, 5.488, 8.958], [1.179, 7.918, 9.938], [6.36, 7.036, 8.814], [0.654, 1.087, 0.445], [7.598, 6.951, 3.461], [3.88, 0.864, 3.425], [8.917, 7.593, 3.897]], "Si": [[1.578, 1.445, 7.405], [5.775, 2.366, 7.185], [5.579, 1.13, 4.274], [7.219, 0.468, 0.686], [7.378, 3.945, 6.204], [1.752, 7.04, 3.348], [4.768, 5.142, 4.861], [5.272, 3.107, 9.394], [2.049, 3.37, 2.414], [2.615, 7.89, 6.856], [2.137, 0.483, 9.554], [4.304, 1.073, 10.141], [6.675, 6.77, 6.929], [2.118, 5.558, 1.43], [0.404, 8.671, 6.389], [4.007, 2.153, 1.996], [4.415, 6.205, 0.986], [9.364, 0.833, 4.203], [9.061, 0.086, 7.681], [4.256, 4.877, 8.206]]}}, "run_times": ["melt and quenches on learned NEPs in LAMMPS, and an anneal on PET-MAD-S 1.6, 6 runs (100 atoms): 2,619 to 3,613 s each on 4 vCPUs (AMD EPYC, Intel Xeon).", "r²SCAN+rVV10 relaxation in VASP, 6 runs (100 atoms): 374 to 924 s each on 16 vCPUs (AMD EPYC).", "r²SCAN response to a field in VASP, 2 runs (100 atoms): 621 to 1,176 s each on 16 vCPUs (AMD EPYC, Intel Xeon).", "r²SCAN+rVV10 force constants in VASP, 2 runs (100 atoms): 407 to 590 s each on 16 vCPUs (AMD EPYC).", "r²SCAN+rVV10 elastic constants in VASP, 6 runs (100 atoms): 467 to 1,937 s each on 16 vCPUs (AMD EPYC, Intel Xeon).", "HSE06 levels in VASP, 4 runs (100 atoms): 60 to 88 s each on 16 vCPUs (AMD EPYC, Intel Xeon).", "r²SCAN optical spectrum in VASP, 4 runs (100 atoms): 132 to 252 s each on 16 vCPUs (AMD EPYC).", "r²SCAN response to a field in VASP, with no result, 2 runs: 35 to 2,140 s each on 16 vCPUs (AMD EPYC, Intel Xeon)."]}